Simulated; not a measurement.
{"formula": "NaCu3Ru4O12", "space_group": "Im-3", "property": "magnetic moments under pressure", "method": {"name": "r²SCAN, from cells of slightly less and more volume with the shape and atoms relaxed, at 0 K", "program": "dft", "known_error": "In our tests of r²SCAN on three strongly magnetic metals, the net moment's fall with pressure was within 12% of the measured one in two of them, but three times too small in YFe₂, and in 29 crystals whose d ln m/d ln V was 1 or more, another meta-GGA found no magnetic order in half, and typically differed by a factor of two in the rest."}, "notes": ["The remaining notes are on the crystal's structure and ground state.", "Without a U, r²SCAN can turn an insulating oxide or halide with moments into a metal.", "r²SCAN can give a metal moments that are too large, or that the real one lacks, and can choose the wrong order."], "caution": "The crystal's structure or ground state is in some doubt; see the notes after the results.", "structure": {"cell": {"a": 7.38}, "sites": [["Na", "2a", 0, 0, 0], ["Cu", "6b", 0, 0.5, 0.5], ["Ru", "8c", 0.25, 0.25, 0.25], ["O", "24g", 0, 0.1755, 0.3118]], "relaxed_in": "r²SCAN", "starting_structure": "a measured one from the Crystallography Open Database"}, "values": {"log_moment_slope_with_log_volume": 0.81, "hydrostatic_bulk_modulus_GPa": 237}, "ground_state": {"method": "r²SCAN", "program": "dft", "energy_above_hull_meV_per_atom": 0, "magnetic_order": "ferrimagnetic"}, "notes_on_the_results": {"notes": ["With 2% less and more volume (steps of 0.02 in ln V), and the shape and atoms relaxed, in the same magnetic order, the pressure changes by +4.96 and −4.52 GPa, which is a bulk modulus of 237 GPa.", "The integral of the spin density's size, which is 0.43 μB per atom, changes by −1.67% when squeezed and by +1.57% when stretched, so d ln m/d ln V is 0.81. The net moment doesn't change.", "The remaining notes are on the crystal's structure and ground state.", "The ground state leaves out spin–orbit coupling, which is strong on Ru, and can change or remove the moments, and with them the order and any gap."]}, "run_times": {"this_property": ["r²SCAN relaxation in a fixed cell, 3 runs (20 atoms, 8×8×8 k-mesh, spin-polarised, 3 steps): 25 to 29 s each on 16 vCPUs (AMD EPYC), summing to 81 s."]}}